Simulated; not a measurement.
{"formula": "La2Ni3IrSi4", "space_group": "P-4m2", "property": "magnetic ground state among collinear orders", "method": {"name": "r²SCAN", "program": "dft", "known_error": "On metals of V to Ni other than oxides and halides in our tests, it told rightly whether a magnet has a net moment or is an antiferromagnet in 82 of 96, made strong magnets' net moments 14% too large on average, and gave moments to 13 of 22 that have no magnetic order. Its competing phases and elements may have used one too. Put on one zero, their energies agreed within 0.13 meV per atom in nine of ten, but about one magnetic run in fifty ended in another state."}, "notes": ["The moments are spins alone, and a site's is that within a sphere whose radius is about 0.4 of its atom's shortest bond.", "A label such as Ni1 counts that element's sites, in the structure's order.", "The values with spin–orbit coupling rest on a further run, with no atom moved and the spins started along c. All the others leave it out.", "Plain r²SCAN's moments in the antiferromagnetic metals that we tested were about right where the measured ones are large, but 1 to 2 μB too high where those are about 2 μB or less. Plain r²SCAN also gives moments, small or large, to many metals that have no magnetic order."], "caution": "Some of these results are doubtful; see the notes after them.", "values": {"magnetic_order": "antiferromagnetic", "kind_of_order_is_decided_in_this_method": false, "net_moment_μB_per_formula_unit": 0.0, "site_moments_μB": {"Ni1": [0.4, -0.4]}, "with_spin_orbit": {"sizes_of_spin_moments_μB": {"Ni": {"from": 0.0, "to": 0.36}}}, "without_it_on_the_same_k_points": {"sizes_of_spin_moments_μB": {"Ni": {"from": 0.0, "to": 0.37}}}, "list_of_orders": [{"order": "the ground state's order (spins opposed in all of the Ni1–Ni1 pairs at 4.07 Å and none at 9.92 Å)", "energy_meV_per_magnetic_atom": -1.3}, {"order": "parallel spins", "energy_meV_per_magnetic_atom": 0}, {"order": "spins opposed in none of the Ni1–Ni1 pairs at 4.07 Å and all at 9.92 Å", "energy_meV_per_magnetic_atom": 0.4}, {"order": "spins opposed in all of the Ni1–Ni1 pairs at 4.07 Å and all at 9.92 Å", "energy_meV_per_magnetic_atom": 1.4}]}, "structure": {"cell": {"a": 4.071, "c": 9.904}, "sites": [["La", "2g", 0, 0.5, 0.2596], ["Ni", "1a", 0, 0, 0], ["Ni", "2g", 0, 0.5, 0.6196], ["Ir", "1b", 0.5, 0.5, 0], ["Si", "1c", 0.5, 0.5, 0.5], ["Si", "1d", 0, 0, 0.5], ["Si", "2g", 0, 0.5, 0.8707]], "relaxed_in": "r²SCAN", "starting_structure": "a calculated one from the Alexandria database"}, "ground_state": {"method": "r²SCAN", "program": "dft", "energy_above_hull_meV_per_atom": 0}, "notes_on_the_results": {"notes": ["By their coarse meshes of k-points, the list's energies can be several meV off.", "The magnetic order is undecided, since the lowest states are too close to rank with confidence. One of them has a net moment of 0.5 μB per formula unit, and the values are for another. Spins are opposed in all of the Ni1–Ni1 pairs at 4.07 Å and in none at 5.76 Å. The spins form alternating (110) layers, 2.9 Å apart. DFT often gives a metal weak moments that the real one lacks, so this one's may not be real.", "This is the lowest state found from eight collinear starts. The list's distances and energies, per magnetic atom, are from rougher runs with fewer k-points, on the structure relaxed from parallel spins. With the two compared states relaxed and with the full k-points, this state lies 0.9 meV per magnetic atom below parallel spins. The list leaves out the state without moments, which lies at +18.4. The atoms that count as magnetic here are 1/3 of the Ni."]}}